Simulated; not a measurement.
{"series": "The intrinsic stacking fault on (1 1 1) in diamond-cubic Ge(1−x)Sn(x)", "what_changes": "the composition", "about": "These values are gathered from the members' own records, and the series may have further members that aren't given here. A pair of members is compared in the methods that have both. The methods disagree on it if two put it in opposite orders, each by more than any stated margin, and it's otherwise too close to tell if one is within that margin. Signs are counted likewise. A percentage is null where the mean size is within the margin. Agreement between methods doesn't show that they're right.", "quantities": [{"quantity": "the fault's energy, in mJ/m²", "methods_and_checks": ["r²SCAN relaxed a member in the DFT code, with plane waves and PAW, and any other functional is a single point on that structure, scaled to its own volume but for HSE06 and TASK. The changes from the pure host missed their check against six measured alloys, of Cu, Ag, Ni and Ge. All fell, as measured, but five fell too far, and the median error was 91% (19 mJ/m²). In Cu that can take the energy below zero, where the measured ones stay positive. The one semiconductor was GeSi, whose measured change is within its own error. Real alloys needn't be random."], "members": [{"member": "x = 0", "r2SCAN": 78.0, "HSE06": 68.5, "PBEsol": 70.7}, {"member": "x = 0.083", "note": "Its 3 quasirandom cells span 4.0 mJ/m². In HSE06 the DFT code warned of gap_may_close. That is a numerical caution on a cell with little or no gap, and not a finding.", "r2SCAN": 72.9, "HSE06": 64.2, "PBEsol": 66.8}, {"member": "x = 0.167", "note": "Its 3 quasirandom cells span 2.9 mJ/m². In HSE06 the DFT code warned of gap_may_close. That is a numerical caution on a cell with little or no gap, and not a finding.", "r2SCAN": 69.8, "HSE06": 61.5, "PBEsol": 64.6}, {"member": "x = 0.25", "note": "Its 3 quasirandom cells span 5.2 mJ/m². In HSE06 the DFT code warned of gap_may_close. That is a numerical caution on a cell with little or no gap, and not a finding.", "r2SCAN": 65.5, "HSE06": 57.9, "PBEsol": 61.4}], "agreement": {"margin": 3.0, "all methods": {"on_each_member's_sign": {"agree": 4, "disagree": 0}, "on_each_pair's_order": {"agree": 5, "disagree": 0, "too_close_to_tell": 1}}, "HSE06 against r2SCAN": {"on_each_member's_sign": {"agree": 4, "disagree": 0}, "on_each_pair's_order": {"agree": 5, "disagree": 0, "too_close_to_tell": 1}, "mean_difference": -8.53, "mean_absolute_difference_as_percent_of_the_mean_size": 11.9, "mean_absolute_difference_in_changes_between_members_as_percent_of_their_mean_size": 15.0}, "PBEsol against r2SCAN": {"on_each_member's_sign": {"agree": 4, "disagree": 0}, "on_each_pair's_order": {"agree": 5, "disagree": 0, "too_close_to_tell": 1}, "mean_difference": -5.68, "mean_absolute_difference_as_percent_of_the_mean_size": 7.9, "mean_absolute_difference_in_changes_between_members_as_percent_of_their_mean_size": 25.9}}}]}